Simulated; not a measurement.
{"formula": "Y2Ni3AuGa4", "space_group": "P-4m2", "property": "magnetic ground state among collinear orders", "method": {"name": "r²SCAN", "program": "dft", "known_error": "On metals of V to Ni other than oxides and halides in our tests, it told rightly whether a magnet has a net moment or is an antiferromagnet in 82 of 96, made strong magnets' net moments 14% too large on average, and gave moments to 13 of 22 that have no magnetic order. Its competing phases and elements may have used any of our builds. Put on one zero, their energies agreed within 0.13 meV per atom in nine of ten, but about one magnetic run in fifty ended in another state."}, "notes": ["The moments are spins alone, and a site's is that within a sphere whose radius is about 0.4 of its atom's shortest bond.", "A label such as Ni1 counts that element's sites, in the structure's order.", "The values with spin–orbit coupling rest on a further run, with no atom moved and the spins started along c. All the others leave it out.", "Moments that are too large can reverse the polarisation's sign, as they do in iron.", "In our tests r²SCAN made most magnetic metals' net moments too large, a few by over half. A weak moment can be several times too large, and even a large one may not be real."], "caution": "Some of these results are doubtful; see the notes after them.", "structure": {"cell": {"a": 4.05, "c": 10.229}, "sites": [["Y", "2g", 0, 0.5, 0.2637], ["Ni", "1a", 0, 0, 0], ["Ni", "2g", 0, 0.5, 0.6271], ["Au", "1b", 0.5, 0.5, 0], ["Ga", "1c", 0.5, 0.5, 0.5], ["Ga", "1d", 0, 0, 0.5], ["Ga", "2g", 0, 0.5, 0.8531]], "relaxed_in": "r²SCAN", "starting_structure": "a calculated one from the Alexandria database"}, "values": {"magnetic_order": "ferromagnetic", "kind_of_order_is_decided_in_this_method": false, "net_moment_μB_per_formula_unit": 0.52, "magnetisation_T": 0.036, "site_moments_μB": {"Ni1": 0.47, "Au": 0.04}, "spin_polarisation_at_fermi_level_percent": -2, "with_spin_orbit": {"sizes_of_spin_moments_μB": {"Ni": {"from": 0.01, "to": 0.46}}, "net_spin_moment_μB_per_formula_unit": 0.44}, "without_it_on_the_same_k_points": {"sizes_of_spin_moments_μB": {"Ni": {"from": 0.01, "to": 0.44}}, "net_spin_moment_μB_per_formula_unit": 0.41}, "list_of_orders": [{"order": "spins opposed in none of the Ni1–Ni1 pairs at 4.06 Å and all at 10.18 Å", "energy_meV_per_magnetic_atom": -1.7}, {"order": "no moments", "energy_meV_per_magnetic_atom": -1.5}, {"order": "parallel spins", "energy_meV_per_magnetic_atom": 0}, {"order": "spins opposed in all of the Ni1–Ni1 pairs at 4.06 Å and all at 10.18 Å", "energy_meV_per_magnetic_atom": 5.7}]}, "ground_state": {"method": "r²SCAN", "program": "dft", "energy_above_hull_meV_per_atom": 55}, "notes_on_the_results": {"notes": ["By their coarse meshes of k-points, the list's energies can be several meV off.", "The polarisation is averaged over about 0.1 eV, and is negative since it favours the minority spin.", "The magnetic order is undecided, since the lowest states are too close to rank with confidence. One of them has opposed spins and no net moment, and the values are for another. DFT often gives a metal weak moments that the real one lacks, so this one's may not be real.", "This is the lowest state found from seven collinear starts. The list's distances and energies, per magnetic atom, are from rougher runs with fewer k-points, on the structure relaxed from parallel spins. With the two compared states relaxed and with the full k-points, the best other state lies 0.3 meV per magnetic atom higher. The atoms that count as magnetic here are 1/3 of the Ni."]}}